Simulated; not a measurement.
{"formula": "Cu2MnGeTe2S2", "space_group": "C2", "property": "orbital make-up of the electronic states", "method": {"name": "r²SCAN, with Löwdin's projections of the states", "program": "our DFT code", "known_error": "In our tests on 61 crystals, our DFT code and VASP agreed within 0.05 eV on a centre and 1 point on a share nine times in ten, but another choice of orbitals often changes a share by 10 to 60% of itself, and typically moves a centre by 0.1 eV, or by 0.3 for an early metal's d and 0.7 for a metal's p."}, "notes": ["Our DFT code projects the states on free atoms' orbitals, made orthogonal by Löwdin's method, and our own script averages over energy, so counts and shares are approximate.", "A shell's centre is the mean energy of the middle 80% of its filled states, over all its element's atoms, and its marks are the means around their 10% and 90% points. Its count includes its share of the bonds, so a formally empty shell has one too.", "Energies are from the valence-band top, and states are counted down to −12 eV, or −17 for Ge 4s, Ge 4p, Te 5s, Te 5p and S 3p. A shell may have gaps between its marks, so its centre is a mean and needn't be a level. Weight in a distant band can pull a mark far out, and the centre too.", "The shares of the highest filled and the lowest empty state are means over any states that are degenerate with them. Those within 0.3 eV can differ, since a flatter band nearby can outweigh that state.", "The rest of the states lies in shells that aren't named, such as most elements' outer s, or in no orbital, as between the atoms. Most metals' empty p shells aren't projected on, so their neighbours' counts and shares take in part of that weight.", "These states are calculated without spin–orbit coupling, which would split Te 5p.", "The remaining notes are on the crystal's structure and ground state.", "r²SCAN can choose the wrong magnetic order, or give one to a crystal that really has none."], "caution": "The crystal's structure or ground state is in some doubt; see the notes after the results.", "structure": {"cell": {"a": 12.451, "b": 5.735, "c": 5.756, "beta": 116.05}, "sites": [["Cu", "4c", 0.2496, 0, 0.3016], ["Mn", "2a", 0, 0.5437, 0], ["Ge", "2b", 0, 0.9681, 0.5], ["Te", "4c", 0.1365, 0.237, 0.8784], ["S", "4c", 0.1272, 0.7549, 0.3899]], "relaxed_in": "r²SCAN", "starting_structure": "a calculated one from the Open Quantum Materials Database"}, "values": {"filled_shells": {"Cu 3d": {"electrons_per_atom": 9.8, "centre_eV": -2.09, "lower_mark_eV": -3.7, "upper_mark_eV": -0.9}, "Mn 3d": {"electrons_per_atom": 5.3, "centre_eV": -3.42, "lower_mark_eV": -4.8, "upper_mark_eV": -1.7}, "Ge 4s": {"electrons_per_atom": 1.4, "centre_eV": -9.94, "lower_mark_eV": -14.7, "upper_mark_eV": -4.9}, "Ge 4p": {"electrons_per_atom": 2.3, "centre_eV": null, "lower_mark_eV": null, "upper_mark_eV": -1.9}, "Te 5s": {"electrons_per_atom": 1.8, "centre_eV": -11.55, "lower_mark_eV": -12.2, "upper_mark_eV": -6.9}, "Te 5p": {"electrons_per_atom": 4.6, "centre_eV": -3.04, "lower_mark_eV": -5.5, "upper_mark_eV": -0.6}, "S 3p": {"electrons_per_atom": 4.8, "centre_eV": -4.28, "lower_mark_eV": -6.3, "upper_mark_eV": -1.2}}, "shares_within_0.3_eV_of_the_valence_band_top_percent": {"Te 5p": 37, "Cu 3d": 35, "S 3p": 17, "Mn 3d": 6, "Ge 4p": 1, "Te 5s": 1, "the rest": 4}, "shares_within_0.3_eV_of_the_conduction_band_bottom_percent": {"Mn 3d": 28, "Te 5p": 23, "Ge 4s": 17, "S 3p": 14, "Cu 3d": 6, "Ge 4p": 2, "Te 5s": 1, "the rest": 9}, "shares_of_the_highest_filled_state_percent": {"Te 5p": 35, "Cu 3d": 29, "S 3p": 20, "Mn 3d": 10, "Ge 4p": 1, "Te 5s": 1, "the rest": 4}, "shares_of_the_lowest_empty_state_percent": {"Ge 4s": 20, "Te 5p": 18, "Mn 3d": 17, "S 3p": 13, "Te 5s": 6, "Cu 3d": 2, "Ge 4p": 1, "the rest": 22}}, "ground_state": {"method": "r²SCAN", "program": "our DFT code", "energy_above_hull_meV_per_atom": 69, "magnetic_order": "antiferromagnetic"}, "notes_on_the_results": {"notes": ["Part of Ge 4p lies far down, among the s bands, which pull its lower mark down to −13.1 eV, and can pull its centre too, which comes out at −5.82 eV, so neither is given as a value.", "The remaining notes are on the crystal's structure and ground state.", "Without a U, the gap in r²SCAN of a compound with moments on an open d shell can be several times too narrow."]}, "run_times": {"this_property": ["Our DFT code, r²SCAN single point with density of states (16 atoms, 90 k-points, 594-point k-mesh for the density of states, spin-polarised): 4.0 min on 16 vCPUs (AMD EPYC)."]}}